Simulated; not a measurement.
{"material": "amorphous SiO₂/largely crystalline HfO₂ with an oxide layer of 75% Ti and 25% Yb", "family": "dipole layers between amorphous silica and largely crystalline hafnia", "design": {"dopant": "Ti", "codopant": "Yb", "share": 25}, "added_cations_1e14_per_cm2": {"Ti": 5.44, "Yb": 1.81}, "method": "Learned potentials made this structure. NEP89 quenched the two films, and PET-MAD relaxed them, and then, with every mass set to 25 u, melted the middle of the stack at 5000 K, held it at 3200 K for 4.5 ps, cooled it to 1400 K in 9 ps and then to 100 K, and relaxed it. r²SCAN in VASP at 420 eV (PAW, Γ point, dipole correction) then relaxed it for up to 12 steps, towards 0.12 eV/Å. Atoms tagged 0 stayed where the potentials put them, and those tagged 2 moved as one body. A threshold shift is the vacuum step of a blank, which is the same stack with a layer of HfO₂, less this stack's. The learned potential is poor for open 4f shells, so it melted Lu in place of Yb, and only the DFT relaxation tells the two apart. There Yb is trivalent, with its 4f electrons held in the core, so their levels are left out of the gap. Our DFT code has no PAW file of Eu, Gd or Yb with 4f in the core, so VASP calculated these cells. The undoped ones are our DFT code's.", "check_against_measurements": "This method missed its check: for six elements, differences between mean shifts were 0.32 V off, where 0.25 was allowed and predicting no change gives 0.44. That supports a large change's direction, and not its size. The other quantities are unchecked. Measured with Ti alone, in other stacks: about +0.25 V for 1 nm of its oxide (Maeng et al., Applied Physics Letters 96, 082905, 2010). No measured shift was compared for Yb.", "limits": "There is no silicon channel, gate metal or fixed charge, and the layer was put at the interface by hand. The potentials have no explicit long-range electrostatics. PET-MAD's energies favour large dipoles more than r²SCAN's do, so it probably exaggerates differences between layers. The slab's free faces can set its gap. The melt's height is fixed by an assumed volume for each oxide, which the added thickness mostly repeats.", "note": "This is one small glass. Its step scatters from glass to glass by 0.6 to 1.2 V, depending on the layer, so only the mean of many is a prediction. A state's shares are of its weight inside VASP's PAW spheres, and another division would give other shares.", "zero_of_the_shifts": "The blank only adds HfO₂ to HfO₂, which should shift nothing, yet its vacuum step lies 0.26 ± 0.05 V from that of the stack with no layer, for an unknown cause. So the zero of these shifts is unsure by about that much, and those from the blank were mostly more negative than the measured ones. This layer's mean shift is negative from the blank and positive from the stack with no layer, so the calculation doesn't show which way it moves a threshold.", "threshold_shift_of_all_cells_V": {"mean": -0.087, "standard_error": 0.07, "cells": 126, "mean_from_the_stack_with_no_layer": 0.182}, "r2SCAN": {"vacuum_step_hafnia_less_silica_eV": -2.192, "slab_gap_eV": 3.135, "highest_filled_state_shares": {"Si": 0.0, "O": 0.9, "Hf": 0.02, "Ti": 0.06, "Yb": 0.02}, "lowest_empty_state_shares": {"Si": 0.0, "O": 0.07, "Hf": 0.04, "Ti": 0.89, "Yb": 0.0}, "threshold_shift_V": 0.684, "largest_force_left_eV_per_angstrom": 0.153, "dopants": {"Ti": {"effective_coordination_number": 4.5, "oxygen_bond_angstrom": 1.89, "share_of_its_oxygens_on_Si": 0.24, "share_of_its_oxygens_on_Hf": 0.56}, "Yb": {"effective_coordination_number": 5.45, "oxygen_bond_angstrom": 2.224, "share_of_its_oxygens_on_Si": 0.27, "share_of_its_oxygens_on_Hf": 0.45}}, "Si_O_Si_bridges": 44, "oxygens_on_one_Si": 8, "O_O_bonds": 0}, "structure_from_the_learned_potentials": {"cell_angstrom": [10.5, 10.5, 29.0], "elements": "Si O O O O O O Si O Si O O Si O Si Si O O O O O O O Si O Si Si Si O Si O O Si O Si O O O Si Si O O O O O O Si Si O O O O O O Si Si O O O O O Si Si O O O O Si O Si O Si O Hf Hf O Hf Hf Hf O O Hf Hf O O Hf Hf O Hf O O O O O O O Hf O Hf Hf O O O Hf O O O O O O Hf O O Hf O O O Hf O O O Hf O O O Hf O Hf O O O O O O O Hf Hf O Hf Hf O O O O O Ti O O O O O O Ti O Ti Ti O O O Ti O O O Ti Yb O Yb", "tags": "00010101010100010110011010101001110000010110100111100011001011001011111012222121222122121121212221111221221122111111122222211221112121211221211111111111111111111111111", "positions_angstrom": [[4.192, 7.309, 6.221], [10.113, 2.678, 6.897], [5.676, 0.878, 5.099], [9.552, 9.079, 12.235], [7.445, 2.252, 6.605], [7.768, 9.83, 16.68], [2.158, 2.069, 6.376], [4.949, 8.939, 11.812], [2.629, 6.923, 5.994], [3.914, 2.475, 15.514], [1.363, 6.406, 8.322], [5.614, 5.783, 14.439], [7.486, 5.762, 8.556], [6.693, 7.176, 8.442], [5.198, 10.013, 5.918], [8.794, 0.242, 9.662], [8.448, 8.192, 6.355], [7.702, 5.194, 10.033], [0.803, 7.974, 10.357], [10.499, 6.681, 5.954], [5.989, 3.708, 5.231], [3.72, 3.503, 9.996], [2.362, 5.734, 10.682], [3.377, 1.341, 7.171], [6.519, 8.953, 12.4], [1.363, 6.176, 6.694], [2.64, 0.474, 12.038], [5.959, 2.256, 5.981], [3.206, 5.086, 14.369], [1.162, 3.162, 7.057], [6.44, 9.789, 6.939], [8.164, 7.539, 10.92], [1.102, 6.448, 9.913], [6.643, 0.745, 14.71], [8.837, 1.728, 7.202], [5.156, 6.067, 5.862], [8.263, 9.516, 8.758], [6.666, 4.734, 7.601], [5.213, 7.354, 9.059], [8.765, 6.013, 10.962], [4.788, 8.552, 5.315], [4.167, 10.42, 11.844], [4.796, 5.923, 9.733], [4.737, 2.256, 7.081], [7.86, 10.479, 10.954], [1.644, 3.34, 8.613], [6.424, 5.077, 6.007], [1.19, 1.843, 14.402], [9.426, 5.098, 14.989], [7.949, 2.987, 13.618], [2.288, 1.003, 13.527], [8.926, 6.031, 7.872], [8.643, 1.626, 8.809], [3.774, 10.405, 6.587], [7.978, 8.994, 11.676], [4.629, 4.681, 13.723], [4.245, 7.67, 7.819], [7.83, 5.786, 5.507], [5.096, 8.484, 10.225], [1.404, 4.589, 6.371], [0.361, 2.941, 13.565], [0.301, 9.278, 11.165], [8.938, 6.659, 6.362], [8.978, 0.225, 6.59], [1.624, 9.735, 11.915], [2.813, 1.052, 8.669], [10.227, 5.717, 10.316], [2.58, 2.399, 9.614], [2.221, 1.697, 11.032], [3.828, 4.999, 10.641], [4.09, 7.955, 12.725], [8.029, 9.513, 7.147], [9.37, 4.419, 18.26], [9.515, 1.629, 23.474], [4.268, 9.462, 22.373], [0.769, 8.023, 23.898], [6.016, 1.627, 23.475], [0.848, 3.375, 18.437], [9.515, 6.878, 23.473], [4.22, 9.674, 20.214], [2.517, 8.346, 22.081], [7.765, 9.465, 22.376], [2.517, 6.875, 23.47], [4.31, 4.522, 20.268], [0.763, 5.582, 23.84], [0.766, 4.212, 22.372], [9.34, 5.707, 19.813], [7.761, 5.585, 23.847], [2.482, 0.67, 19.77], [0.791, 9.764, 20.206], [7.767, 2.777, 23.9], [10.129, 1.766, 17.906], [6.017, 3.098, 22.085], [4.28, 1.714, 20.069], [7.768, 8.026, 23.901], [4.266, 8.023, 23.899], [7.765, 4.215, 22.374], [0.772, 4.785, 20.117], [8.039, 8.382, 18.244], [6.078, 0.671, 19.69], [2.508, 9.87, 18.162], [2.516, 3.095, 22.079], [4.264, 2.774, 23.899], [6.2, 5.939, 16.464], [7.762, 0.336, 23.849], [9.504, 0.376, 21.889], [2.511, 2.176, 18.32], [9.648, 9.892, 18.234], [0.769, 2.774, 23.898], [2.512, 0.371, 21.888], [2.672, 5.913, 19.858], [6.054, 4.821, 18.267], [4.326, 7.074, 20.024], [4.244, 3.231, 18.646], [0.76, 1.914, 20.131], [5.016, 8.767, 15.711], [4.468, 1.071, 15.981], [0.767, 9.462, 22.372], [9.515, 8.35, 22.085], [6.012, 0.374, 21.889], [0.763, 0.332, 23.842], [4.266, 4.212, 22.372], [2.513, 5.621, 21.887], [7.93, 1.793, 19.554], [6.937, 4.052, 16.164], [6.017, 6.875, 23.474], [6.01, 5.624, 21.887], [6.089, 6.056, 19.849], [6.04, 7.527, 18.238], [0.434, 8.536, 16.571], [4.267, 0.332, 23.844], [8.001, 6.903, 16.764], [6.017, 8.348, 22.085], [8.137, 1.989, 16.459], [9.504, 5.625, 21.888], [7.614, 3.303, 18.069], [9.643, 0.704, 19.803], [9.516, 3.099, 22.085], [2.516, 1.626, 23.472], [4.167, 8.526, 18.535], [4.266, 5.581, 23.843], [9.957, 7.265, 18.606], [7.686, 4.497, 20.228], [0.926, 4.517, 16.745], [10.329, 10.441, 10.107], [6.95, 2.485, 14.947], [2.703, 4.693, 18.331], [4.932, 3.09, 14.249], [1.842, 6.656, 15.651], [4.154, 3.668, 16.586], [5.917, 2.189, 18.232], [2.198, 7.447, 18.689], [9.41, 4.126, 13.597], [7.692, 9.754, 20.069], [9.372, 0.614, 16.616], [2.638, 5.159, 16.264], [2.304, 2.601, 15.347], [8.854, 5.391, 12.414], [7.828, 7.062, 19.943], [0.883, 8.781, 18.206], [4.18, 6.384, 16.703], [4.517, 4.78, 12.116], [0.123, 0.935, 15.289], [5.869, 10.253, 16.114], [10.238, 6.37, 16.425], [5.529, 10.081, 18.068], [3.724, 7.379, 14.676]]}, "structure_after_r2SCAN": {"cell_angstrom": [10.5, 10.5, 29.0], "elements": "Si O O O O O O Si O Si O O Si O Si Si O O O O O O O Si O Si Si Si O Si O O Si O Si O O O Si Si O O O O O O Si Si O O O O O O Si Si O O O O O Si Si O O O O Si O Si O Si O Hf Hf O Hf Hf Hf O O Hf Hf O O Hf Hf O Hf O O O O O O O Hf O Hf Hf O O O Hf O O O O O O Hf O O Hf O O O Hf O O O Hf O O O Hf O Hf O O O O O O O Hf Hf O Hf Hf O O O O O Ti O O O O O O Ti O Ti Ti O O O Ti O O O Ti Yb O Yb", "tags": "00010101010100010110011010101001110000010110100111100011001011001011111012222121222122121121212221111221221122111111122222211221112121211221211111111111111111111111111", "positions_angstrom": [[4.192, 7.309, 6.221], [10.113, 2.678, 6.897], [5.676, 0.878, 5.099], [9.549, 9.089, 12.238], [7.445, 2.252, 6.605], [7.91, 10.144, 16.755], [2.158, 2.069, 6.376], [4.954, 8.993, 11.788], [2.629, 6.923, 5.994], [4.045, 2.794, 15.594], [1.363, 6.406, 8.322], [5.715, 6.069, 14.474], [7.486, 5.762, 8.556], [6.693, 7.176, 8.442], [5.198, 10.013, 5.918], [8.798, 0.247, 9.655], [8.448, 8.192, 6.355], [7.709, 5.218, 10.045], [0.854, 8.007, 10.382], [10.499, 6.681, 5.954], [5.989, 3.708, 5.231], [3.706, 3.523, 10.062], [2.36, 5.763, 10.692], [3.377, 1.341, 7.171], [6.517, 8.999, 12.384], [1.363, 6.176, 6.694], [2.632, 0.531, 12.048], [5.959, 2.256, 5.981], [3.308, 5.389, 14.479], [1.162, 3.162, 7.057], [6.44, 9.789, 6.939], [8.159, 7.595, 10.874], [1.111, 6.478, 9.914], [6.818, 1.032, 14.77], [8.837, 1.728, 7.202], [5.156, 6.067, 5.862], [8.263, 9.516, 8.758], [6.666, 4.734, 7.601], [5.213, 7.354, 9.059], [8.764, 6.075, 10.948], [4.788, 8.552, 5.315], [4.155, 10.468, 11.825], [4.798, 5.928, 9.738], [4.737, 2.256, 7.081], [7.867, 10.515, 10.953], [1.644, 3.34, 8.613], [6.424, 5.077, 6.007], [1.321, 2.069, 14.405], [9.647, 5.458, 15.002], [8.167, 3.23, 13.768], [2.324, 1.124, 13.53], [8.926, 6.031, 7.872], [8.643, 1.626, 8.809], [3.774, 10.405, 6.587], [7.979, 9.03, 11.662], [4.707, 4.971, 13.771], [4.245, 7.67, 7.819], [7.83, 5.786, 5.507], [5.088, 8.5, 10.218], [1.404, 4.589, 6.371], [0.563, 3.23, 13.573], [0.311, 9.302, 11.18], [8.938, 6.659, 6.362], [8.978, 0.225, 6.59], [1.598, 9.802, 11.974], [2.813, 1.052, 8.669], [10.231, 5.76, 10.33], [2.583, 2.413, 9.616], [2.18, 1.715, 11.019], [3.827, 5.036, 10.671], [4.102, 8.035, 12.739], [8.029, 9.513, 7.147], [9.509, 4.744, 18.369], [9.643, 2.107, 23.54], [4.395, 9.94, 22.439], [0.896, 8.501, 23.963], [6.144, 2.105, 23.54], [0.968, 3.739, 18.524], [9.643, 7.356, 23.539], [4.352, 10.111, 20.301], [2.645, 8.823, 22.146], [7.893, 9.943, 22.442], [2.644, 7.353, 23.536], [4.444, 4.957, 20.343], [0.891, 6.06, 23.905], [0.894, 4.689, 22.437], [9.477, 6.088, 19.879], [7.889, 6.063, 23.912], [2.612, 1.099, 19.847], [0.924, 10.194, 20.285], [7.895, 3.255, 23.966], [10.326, 2.08, 17.96], [6.144, 3.575, 22.151], [4.402, 2.133, 20.141], [7.895, 8.504, 23.966], [4.393, 8.501, 23.965], [7.892, 4.693, 22.44], [0.909, 5.208, 20.199], [8.173, 8.717, 18.303], [6.218, 1.087, 19.768], [2.645, 10.278, 18.261], [2.644, 3.573, 22.145], [4.392, 3.252, 23.964], [6.337, 6.282, 16.496], [7.889, 0.814, 23.915], [9.632, 0.854, 21.955], [2.641, 2.582, 18.414], [9.745, 10.23, 18.347], [0.896, 3.251, 23.964], [2.64, 0.849, 21.954], [2.811, 6.322, 19.928], [6.181, 5.223, 18.32], [4.457, 7.485, 20.083], [4.372, 3.634, 18.737], [0.871, 2.335, 20.203], [5.153, 9.101, 15.75], [4.703, 1.45, 16.111], [0.894, 9.939, 22.438], [9.643, 8.828, 22.151], [6.139, 0.852, 21.954], [0.891, 0.81, 23.907], [4.394, 4.69, 22.438], [2.641, 6.099, 21.953], [8.087, 2.2, 19.599], [7.075, 4.404, 16.234], [6.144, 7.353, 23.539], [6.138, 6.102, 21.953], [6.218, 6.471, 19.899], [6.164, 7.927, 18.309], [0.542, 8.934, 16.645], [4.394, 0.81, 23.91], [8.142, 7.239, 16.854], [6.145, 8.826, 22.151], [8.239, 2.316, 16.596], [9.632, 6.103, 21.954], [7.723, 3.694, 18.137], [9.759, 1.1, 19.87], [9.644, 3.577, 22.151], [2.644, 2.104, 23.537], [4.307, 8.952, 18.652], [4.394, 6.059, 23.909], [10.115, 7.608, 18.664], [7.802, 4.933, 20.31], [1.068, 4.846, 16.822], [10.332, 10.438, 10.1], [7.079, 2.79, 15.049], [2.834, 5.094, 18.418], [5.056, 3.403, 14.344], [1.966, 7.023, 15.757], [4.221, 3.992, 16.673], [6.047, 2.61, 18.353], [2.346, 7.856, 18.772], [9.596, 4.398, 13.646], [7.827, 10.2, 20.192], [9.505, 0.935, 16.689], [2.779, 5.514, 16.373], [2.452, 2.765, 15.365], [8.852, 5.544, 12.443], [7.974, 7.455, 19.982], [1.012, 9.178, 18.295], [4.344, 6.709, 16.735], [4.504, 4.921, 12.17], [0.204, 1.246, 15.312], [6.041, 10.574, 16.19], [10.387, 6.721, 16.474], [5.677, 10.471, 18.165], [3.826, 7.698, 14.754]]}, "run_times": ["melt and quench of 2 cells with the learned potential PET-MAD, 64 runs (167 atoms): 2,597 to 5,814 s each on 4 vCPUs (AMD EPYC, Intel Xeon).", "r²SCAN relaxation in VASP, 128 runs (167 atoms): 1,083 to 16,173 s each on 16 vCPUs (AMD EPYC, Intel Xeon).", "HSE06 single point in VASP, 4 runs (167 atoms): 1,856 to 2,210 s each on 16 vCPUs (AMD EPYC, Intel Xeon)."]}